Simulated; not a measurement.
{"title": "Selective deposition: HfCl₄ [hafnium tetrachloride] on a layer of the inhibitor BuPO₃H₂ [butylphosphonic acid] on amorphous WO₃ with 4.1 OH per nm² (a model of tungsten's native oxide)", "layer": {"each_molecule_binds_by": "BuPO₃H₂ + OH* → PC₄H₁₀O₃* + H₂O", "molecules_in_the_full_cell": 2, "molecules_per_nm2": 1.4, "note": "The layer is taken as given here, whether or not it would form and last at a process's temperature."}, "notation": "A star marks what is bound to the surface, and an inhibitor's group is written as its formula in square brackets.", "series": [{"series": "Selective deposition: HfCl₄ [hafnium tetrachloride] on a layer of BuPO₃H₂ [butylphosphonic acid] on each surface", "what_changes": "the surface"}, {"series": "Selective deposition: each precursor on a layer of BuPO₃H₂ [butylphosphonic acid] on amorphous WO₃ with 4.1 OH per nm² (a model of tungsten's native oxide)", "what_changes": "the precursor"}, {"series": "Selective deposition: HfCl₄ [hafnium tetrachloride] on a layer of each inhibitor on amorphous WO₃ with 4.1 OH per nm² (a model of tungsten's native oxide)", "what_changes": "the inhibitor"}], "method": {"slab": "The slab is a free film of fixed area, which a learned potential quenched from the melt, gave three split water molecules on top, and annealed. r²SCAN+rVV10 then relaxed it, and found no lower form in three anneals of 2 ps from 700 K. Its lower part is held, and its back is bare. Learned potentials proposed the layer's packing. For this record DFT relaxed all but the 41 held atoms of the slab's 137 (W₂₄P₂C₈H₂₄O₇₉), in a periodic cell of 13.00 by 13.00 Å at 120° (1.46 nm²) that is 27.5 Å high. Those atoms and that height are the full layer's.", "dft": "Plane-wave PAW DFT, with a cutoff of 540 eV (around which the plane waves fade out), the Γ point alone, Gaussian smearing of 0.01 eV and a dipole correction. Each gas is one molecule in a box, at the same cutoff. Structures were converged on r²SCAN+rVV10's own forces, to 0.05 eV/Å, or at worst 0.1, unless a doubt says otherwise, by our optimiser, in which a learned potential only chooses the next point. Each energy is then a single point with a search for lower electronic states, magnetic ones included. The values in HSE06-D3(BJ), optB88-vdW, rev-vdW-DF2 and ωB97M-V are such single points on r²SCAN+rVV10's structures, and not those methods' own minima or saddles.", "search": "The structures were proposed by the potential PET-MAD (PET-MAD-S 1.6, learned from r²SCAN without spin), with D3(BJ) added. For binding, the whole precursor was dropped on the layer from up to 32 starts, and the lowest were briefly annealed with the layer. A reaction's own start counts as bound too, unless the potential's way in to it has a hump that would hinder it. A lower start behind such a hump is noted, or listed as a reaction if it binds by over 1.8 eV. Each search's energies count from the lowest, in DFT, of a few forms of the layer alone, among them any lower one that it had itself made. These reactions were searched, unless a note says otherwise: the sort that is fastest on the clean face and up to two others, at the roomiest places that the layer leaves, and the likeliest of a few sorts of attack on the inhibitor. For each, the precursor was lowered into the layer from up to 32 starts, held with its bonds half made, and annealed. The lowest structures were climbed to saddles, or scanned along those bonds. Where the top was low, the precursor was also drawn back out by stages, to look for a higher point on its way in. DFT then converged the best path's top and its products, but didn't follow the path between them. A saddle has a negative curvature in DFT along the reacting bonds, and may have soft unstable motions besides. Where none was reached, the top is a structure that springs held, without the springs' energy, which can lie above or below the true saddle. Where the way in has a top too, the values are for the one whose free energy at 500 K is estimated to be higher, and each rate takes whichever is higher by its own method and temperature. A second learned potential also annealed some of the best structures, and its structure is used where DFT found that clearly lower. A lower pose or path, or another reaction altogether, may exist.", "states": "All of these are r²SCAN+rVV10's, unless a key names another method. An atom's number is its place in the cell, and a bonded neighbour is any atom within about 1.3 times the sum of the covalent radii, which at a saddle can be a mere contact. Energies count from the surface before the step, with any arriving gas far away. A slab's gap and edges are those of the whole thin slab at its k-points, surface states and underside included, so they aren't the material's own. The dipole is the whole cell's, and is positive where its positive end is on top. The room above a site is the mean distance to the inhibitors' nearest heavy atom from points 1.5, 3 and 4.5 Å above it, each counted up to 6 Å. Positions are those of the precursor and the atoms that hold it, with the vacuum along +z.", "rates": "Rates are by transition-state theory, from each named method's energies on r²SCAN+rVV10's structures, with a value for each temperature. The spread is the range of the methods' logarithms. rev-vdW-DF2 and optB88-vdW are close kin, so their agreement shows little. Gases are ideal, with their translation, rigid rotation, symmetry number and spin. Calculated vibrations are r²SCAN+rVV10's harmonic ones, of the whole molecule and of the surface's light atoms that it engages. A small imaginary one counts as real, and any under 50 cm⁻¹ is raised to that. Vibrations from the clean face are r²SCAN+rVV10's harmonic ones for the same sort of state without the inhibitor, so they leave out any entropy that crowding takes. Estimated vibrations come from a rule of ours, which turns a gas's rigid motions into soft vibrations and is fitted to calculated ones, so their prefactors are only typical ones. On 919 calculated states, most of them outside that fit, it misses the free energy's thermal part by 12% on average (about 13-fold in a rate at 280 °C), and by far more with bulky ligands, so it's shifted to match a like calculated state where there is one. Every site is taken to cover 0.2 nm², to match the calculated one, to ignore its neighbours and to trap each molecule that strikes it while it's empty. Desorption follows from that by detailed balance. “At once” marks a constant over kT/h, about 10¹³ s⁻¹, where this theory fails and no spread is given. A reaction's rate is how fast an unreacted site is converted for good, if that were its only reaction. A product can fall back until its by-product leaves, or until a further step uses it up, which is assumed to take a second. Only the time that a site spends unreacted is counted, so a rate can exceed that step's. The rate includes the wait for a molecule, so it can't exceed the collisions, and methods that all reach that limit may still differ on the barrier. Tunnelling, other conformers and a weakly bound molecule's free gliding are left out, so the spread isn't the whole error. These are single steps on an ideal face, and not rates of growth."}, "known_errors": ["This method's transition states missed our check against measurements: r²SCAN+rVV10 put 18 of 19, mostly of small molecules on silicon and metals, lower against the gas than experiments do, and was off by 0.38 eV on average (76% of their mean size, or 3.7 decades in a rate at 250 °C), and rev-vdW-DF2 by 0.30 eV (59%). A second check judged r²SCAN+rVV10's mean errors by pass marks that we fixed beforehand. Its measurements are mostly of small molecules, and its desorptions mostly of weakly bound ones, near 200 K. The 55 free-energy barriers to desorption from metals were 22% off, mostly too high, which passes, but is no better than guessing one value for all (rev-vdW-DF2 was 30% off, mostly too low, and misses). Without Au and Ag r²SCAN+rVV10's error is 32%, which would miss. The 31 on bare oxides and graphite were 18% off, which passes (rev-vdW-DF2 was 29% off, and misses). The 20 prefactors of desorption were 1.5 decades off, mostly too high, which only just passes, but is no better than guessing one value for all. The 16 free-energy barriers to a first reaction on metals were 26% off, mostly too low, which misses (rev-vdW-DF2 was 26% off, mostly too low, and misses). The 14 free-energy barriers to a layer's decomposition on metals were 51% off, mostly too high, which misses, and is no better than guessing one value for all (rev-vdW-DF2 was 50% off, and misses). The worst was four times too high, in a perfect layer that left its fragments no free site, and 3 more layers gave no value. The 10 chances that a precursor reacts at a collision were 4.2 decades off, too high in 8, which misses, and is no better than guessing one value for all (rev-vdW-DF2 was 4.0 decades off, too high in 8, and misses). About half of those references are our estimates from the dose that saturates a face, whereas the calculation is for its best site. The 12 chances that H₂ or CH₄ reacts at a collision with a metal were 1.6 decades off, too high in 12, which passes (rev-vdW-DF2 was 1.0 decades off, too high in 10, and passes). The 43 full layers' densities were 27% off, which misses. On metals the outcome was right for 42 of 43 molecules that react on heating, and 18 of 27 that leave whole, which misses. Another 5 of its slowest cases hadn't ended. No rate was checked for a precursor of Mo, Ru or Hf, on a native oxide, or for any precursor on a layer.", "The layer is one packing in a small periodic cell, on an ideal slab, and a missing molecule repeats in every cell. A real layer has a range of gaps, and boundaries and dirt, and can spread aside to make room. A co-reactant can also change it, as by hydrolysing a silane's remaining ligands. So these numbers don't say whether a real film grows. No barrier in a layer has been checked against a measurement.", "Forty cases on layers were searched again, from another seed and with twice the effort. In r²SCAN+rVV10, 76 bound states moved by 0.06 eV on average (5% of the binding), and three were lower by 0.2 to 0.9 eV. 126 reactions' tops moved by 0.15 eV (13% of their mean distance from the gas's level): 12 were lower by 0.2 to 1.3 eV, and 14 higher by 0.2 to 1.0. So the fastest rate at 250 °C moved over a hundredfold on 17 of 75 faces. Both searches share their potentials and their rules for sites, and can miss the same path.", "Outside the rates, energies are electronic ones, extrapolated to no smearing, with no zero-point, thermal or entropy terms and no spin–orbit coupling. They hold for this slab and coverage, and the slab's size wasn't varied for this case.", "These are calculated steps on ideal slabs, and no forecast of whether or where a film grows, even where the methods agree. A rule that we built on such steps called 22 of 50 published cases of selective deposition rightly (44%), where always saying “no selectivity” gets 25."], "doubts": ["This is one patch of 1.5 nm² of one glass, whose sites differ from each other and from other patches'. All of its W is W(VI), where a real native oxide has lower oxides and the metal beneath it, which can take or give electrons."], "on_the_full_layer": {"doubts": ["Some of these results are doubtful; see the notes after them."], "the_layer_alone": {"room_above_the_roomiest_site_Å": 4.3, "gap_eV": {"r²SCAN+rVV10": 2.77, "HSE06-D3(BJ)": 3.77}, "band_edges_from_the_vacuum_eV": {"r²SCAN+rVV10": {"highest_filled": -7.62, "lowest_empty": -4.85}, "HSE06-D3(BJ)": {"highest_filled": -8.41, "lowest_empty": -4.64}}, "dipole_e_Å": 0.78}, "binding": {"value": {"quantity": "adsorption energy of the whole precursor, which is negative where it binds", "eV": {"r²SCAN+rVV10": -1.2, "HSE06-D3(BJ)": -1.28, "optB88-vdW": -1.23, "rev-vdW-DF2": -0.96, "ωB97M-V": -1.24}, "agreement": "The slab's 5 methods with dispersion agree on the sign, and span 0.32 eV, or 27% of r²SCAN+rVV10's value."}, "held_by": "bonding of its Hf to the face's O, bonding of its Hf to an inhibitor's O and hydrogen bonding of its Cl to an inhibitor's H", "shortest_distances_Å": {"its Cl to an inhibitor's H": 2.02, "its Hf to an inhibitor's O": 2.5, "its Hf to the face's O": 2.19}, "height_of_its_Hf_above_the_undisturbed_layer's_highest_heavy_atom_Å": -0.3, "bader_charge_of_the_bound_molecule_e": -0.02, "notes": ["HSE06-D3(BJ)'s values are less sure, since the program warned of the bound precursor and the layer alone (dispersion reference change)."]}, "reactions": [{"sort": "exchange of its Cl with the face's O–H", "equation": "O–H* + HfCl₄ → O–HfCl₃* + HCl", "outcome": "DFT converged a saddle, which in the learned potential leads from the whole precursor to the products. On the way in between the inhibitors, the potential found no hump that lay above both its own top of the reaction and a level 1.1 eV under the gas.", "values": [{"quantity": "energy of the saddle, from the layer and the gas apart", "eV": {"r²SCAN+rVV10": -0.45, "HSE06-D3(BJ)": -0.52, "optB88-vdW": -0.46, "rev-vdW-DF2": -0.2, "ωB97M-V": -0.45}, "agreement": "The slab's 5 methods with dispersion agree on the sign, and span 0.32 eV, or 71% of r²SCAN+rVV10's value."}, {"quantity": "barrier, from the bound precursor to the saddle", "eV": {"r²SCAN+rVV10": 0.76, "HSE06-D3(BJ)": 0.77, "optB88-vdW": 0.76, "rev-vdW-DF2": 0.76, "ωB97M-V": 0.79}, "agreement": "The slab's 5 methods with dispersion span 0.03 eV, or 4% of r²SCAN+rVV10's value."}, {"quantity": "that top less the same reaction's on the clean face, each from its own reactants apart, in its own cell and at its own best site, which needn't be the same one", "eV": {"r²SCAN+rVV10": 0.38, "HSE06-D3(BJ)": 0.35, "optB88-vdW": 0.32, "rev-vdW-DF2": 0.41, "ωB97M-V": 0.26}, "agreement": "The slab's 5 methods with dispersion agree on the sign, and span 0.15 eV, or 39% of r²SCAN+rVV10's value."}, {"quantity": "reaction energy with all the products on the surface, from the layer and the gas apart", "eV": {"r²SCAN+rVV10": -1.14, "HSE06-D3(BJ)": -1.26, "optB88-vdW": -1.19, "rev-vdW-DF2": -0.87, "ωB97M-V": -1.33}, "agreement": "The slab's 5 methods with dispersion agree on the sign, and span 0.46 eV, or 40% of r²SCAN+rVV10's value."}, {"quantity": "reaction energy with its last product in the gas, from the layer and the gas apart", "eV": {"r²SCAN+rVV10": -0.79, "HSE06-D3(BJ)": -0.87, "optB88-vdW": -0.79, "rev-vdW-DF2": -0.54, "ωB97M-V": -0.99}, "agreement": "The slab's 5 methods with dispersion agree on the sign, and span 0.45 eV, or 57% of r²SCAN+rVV10's value."}], "notes": ["HSE06-D3(BJ)'s values are less sure, since the program warned of the reaction's top, the products on the surface, the surface without what leaves and the layer alone (dispersion reference change)."], "states": [{"state": "the reaction's top", "energy_eV": -0.45, "lengths_Å": {"H101–Cl139": 1.46, "Hf138–O52": 2.02, "O54–H101": 1.32, "Hf138–Cl139": 2.81}, "height_of_its_Hf_above_the_undisturbed_layer's_highest_heavy_atom_Å": -1.6, "other_changes_among_the_surface's_own_bonds": "O97–H98 parted", "bonded_neighbours_Å": {"O52": "W45 1.82, Hf138 2.02", "O54": "W25 1.84, Hf138 2.32", "H101": "Cl139 1.46", "Hf138": "O52 2.02, O54 2.32, Cl140 2.35, Cl141 2.36, Cl142 2.39, Cl139 2.81", "Cl139": "H101 1.46, Hf138 2.81"}, "bader_charges_e": {"O52": -1.11, "O54": -1.12, "H101": 0.5, "Hf138": 2.54, "Cl139": -0.54}, "gap_eV": {"r²SCAN+rVV10": 1.65, "HSE06-D3(BJ)": 2.46}, "dipole_e_Å": 0.31}, {"state": "the products on the surface", "energy_eV": -1.14, "lengths_Å": {"H101–Cl139": 1.3, "Hf138–O52": 2.15, "O54–H101": 3.14, "Hf138–Cl139": 4.59}, "height_of_its_Hf_above_the_undisturbed_layer's_highest_heavy_atom_Å": -1.8, "other_changes_among_the_surface's_own_bonds": "O97–H98 parted", "bonded_neighbours_Å": {"O52": "W45 1.79, Hf138 2.15", "O54": "W25 1.79, Hf138 2.10", "H101": "Cl139 1.30", "Hf138": "O54 2.10, O52 2.15, O12 2.42, Cl140 2.33, Cl142 2.37, Cl141 2.37", "Cl139": "H101 1.30"}, "bader_charges_e": {"O52": -1.07, "O54": -1.05, "H101": 0.37, "Hf138": 2.56, "Cl139": -0.37}, "gap_eV": {"r²SCAN+rVV10": 1.9, "HSE06-D3(BJ)": 2.71}, "dipole_e_Å": 0.26}, {"state": "the surface without what leaves", "energy_eV": -0.79, "lengths_Å": {"Hf138–O52": 2.15}, "height_of_its_Hf_above_the_undisturbed_layer's_highest_heavy_atom_Å": -1.8, "other_changes_among_the_surface's_own_bonds": "O97–H98 parted", "bonded_neighbours_Å": {"O52": "W45 1.79, Hf138 2.15", "O54": "W25 1.79, Hf138 2.09", "Hf138": "O54 2.09, O52 2.15, O12 2.45, Cl140 2.33, Cl142 2.38, Cl141 2.38"}, "bader_charges_e": {"O52": -1.07, "O54": -1.05, "Hf138": 2.56}, "gap_eV": {"r²SCAN+rVV10": 1.96, "HSE06-D3(BJ)": 2.77}, "dipole_e_Å": 0.37}]}, {"sort": "an attack at the inhibitor's own O–H", "equation": "[C₄H₉O₃P]H* + HfCl₄ → [C₄H₉O₃P]HfCl₃* + HCl", "outcome": "DFT converged a saddle. On the way in between the inhibitors, the potential found no hump that lay above both its own top of the reaction and a level 1.1 eV under the gas.", "doubts": ["Some of these results are doubtful; see the notes after them."], "values": [{"quantity": "energy of the saddle, from the layer and the gas apart", "eV": {"r²SCAN+rVV10": -0.72, "HSE06-D3(BJ)": -0.76, "optB88-vdW": -0.75, "rev-vdW-DF2": -0.51, "ωB97M-V": -0.67}, "agreement": "The slab's 5 methods with dispersion agree on the sign, and span 0.25 eV, or 35% of r²SCAN+rVV10's value."}, {"quantity": "barrier, from the bound precursor to the saddle", "eV": {"r²SCAN+rVV10": 0.49, "HSE06-D3(BJ)": 0.52, "optB88-vdW": 0.47, "rev-vdW-DF2": 0.45, "ωB97M-V": 0.58}, "agreement": "The slab's 5 methods with dispersion span 0.13 eV, or 27% of r²SCAN+rVV10's value."}, {"quantity": "reaction energy with its last product in the gas, from the layer and the gas apart", "eV": {"r²SCAN+rVV10": -0.79, "HSE06-D3(BJ)": -0.94, "optB88-vdW": -0.84, "rev-vdW-DF2": -0.64, "ωB97M-V": -0.89}, "agreement": "The slab's 5 methods with dispersion agree on the sign, and span 0.30 eV, or 38% of r²SCAN+rVV10's value."}], "notes": ["HSE06-D3(BJ)'s values are less sure, since the program warned of the reaction's top, the products on the surface, the surface without what leaves and the layer alone (dispersion reference change)."], "states": [{"state": "the reaction's top", "energy_eV": -0.72, "lengths_Å": {"H137–Cl139": 1.48, "Hf138–O127": 2.29, "O127–H137": 1.32, "Hf138–Cl139": 2.58}, "height_of_its_Hf_above_the_undisturbed_layer's_highest_heavy_atom_Å": -0.3, "bonded_neighbours_Å": {"O127": "P124 1.56, Hf138 2.29", "H137": "Cl139 1.48", "Hf138": "O55 2.14, O127 2.29, Cl142 2.32, Cl141 2.36, Cl140 2.38, Cl139 2.58", "Cl139": "H137 1.48, Hf138 2.58"}, "bader_charges_e": {"O127": -1.49, "H137": 0.52, "Hf138": 2.55, "Cl139": -0.51}, "gap_eV": {"r²SCAN+rVV10": 2.53, "HSE06-D3(BJ)": 3.36}, "dipole_e_Å": 0.32}, {"state": "the surface without what leaves", "energy_eV": -0.79, "lengths_Å": {"Hf138–O127": 2.0}, "height_of_its_Hf_above_the_undisturbed_layer's_highest_heavy_atom_Å": -0.6, "bonded_neighbours_Å": {"O127": "P124 1.54, Hf138 2.00", "Hf138": "O127 2.00, O55 2.14, Cl142 2.32, Cl141 2.36, Cl140 2.38"}, "bader_charges_e": {"O127": -1.49, "Hf138": 2.56}, "gap_eV": {"r²SCAN+rVV10": 2.55, "HSE06-D3(BJ)": 3.53}, "dipole_e_Å": 0.45}], "positions_Å": {"the reaction's top": "O55 11.42 0.67 17.45; P124 7.49 1.49 17.72; O127 8.72 0.56 17.94; H137 8.87 -0.75 17.84; Hf138 10.51 0.23 19.33; Cl139 9.68 -1.94 18.20; Cl140 10.90 2.41 20.18; Cl141 8.93 -0.20 21.04; Cl142 12.41 -0.87 20.08"}, "notes_on_the_results": {"doubts": ["Its saddle wasn't followed down to the reactants and the products.", "In DFT its products didn't keep the equation's bonds while they lay together on the surface, so only their energy apart is given."]}}], "rates": {"celsius": [150, 250, 350], "gas_pressure_Pa": 10, "log10_collisions_with_a_site_per_second": [4.2, 4.1, 4.1], "the_whole_molecule": {"vibrations": "estimated", "entropy_of_adsorption_J_per_mol_K_at_250_C_and_1_bar": -183, "desorption": {"log10_prefactor_per_second_at_250_C": 17.4, "arrhenius_activation_energy_eV_at_250_C": {"r²SCAN+rVV10": 1.15, "rev-vdW-DF2": 0.9, "optB88-vdW": 1.17, "HSE06-D3(BJ)": 1.22, "ωB97M-V": 1.18}, "log10_rate_constant_per_second": {"r²SCAN+rVV10": [3.8, 6.4, 8.2], "rev-vdW-DF2": [6.7, 8.8, 10.1], "optB88-vdW": [3.5, 6.2, 8.0], "HSE06-D3(BJ)": [2.8, 5.6, 7.5], "ωB97M-V": [3.3, 6.0, 7.9], "spread": [3.9, 3.2, 2.6]}}, "log10_share_of_sites_taken_if_it_did_not_react": {"r²SCAN+rVV10": [-0.1, -2.3, -4.1], "rev-vdW-DF2": [-2.5, -4.6, -6.1], "optB88-vdW": [-0.1, -2.1, -3.9], "HSE06-D3(BJ)": [0.0, -1.5, -3.5], "ωB97M-V": [-0.1, -1.9, -3.8], "spread": [2.5, 3.1, 2.6]}}, "reactions": [{"equation": "O–H* + HfCl₄ → O–HfCl₃* + HCl", "vibrations": "calculated and from the clean face and estimated", "over_its_transition_state_from_the_bound_molecule": {"log10_prefactor_per_second_at_250_C": 13.1, "log10_rate_constant_per_second": {"r²SCAN+rVV10": [4.2, 5.9, 7.1], "rev-vdW-DF2": [4.1, 5.8, 7.0], "optB88-vdW": [4.1, 5.9, 7.0], "HSE06-D3(BJ)": [4.1, 5.8, 7.0], "ωB97M-V": [3.8, 5.6, 6.8], "spread": [0.4, 0.3, 0.3]}}, "log10_rate_per_site_per_second_if_it_were_the_only_reaction": {"r²SCAN+rVV10": [3.8, 3.5, 2.9], "rev-vdW-DF2": [1.6, 1.2, 1.0], "optB88-vdW": [3.8, 3.6, 3.1], "HSE06-D3(BJ)": [3.8, 3.9, 3.4], "ωB97M-V": [3.6, 3.5, 3.0], "spread": [2.2, 2.7, 2.4]}}, {"equation": "[C₄H₉O₃P]H* + HfCl₄ → [C₄H₉O₃P]HfCl₃* + HCl, where the inhibitor's group is in square brackets", "vibrations": "calculated and estimated", "over_its_transition_state_from_the_bound_molecule": {"log10_prefactor_per_second_at_250_C": 13.0, "arrhenius_activation_energy_eV_at_250_C": {"r²SCAN+rVV10": 0.42, "rev-vdW-DF2": 0.38, "optB88-vdW": 0.41, "HSE06-D3(BJ)": 0.46, "ωB97M-V": 0.51}, "log10_rate_constant_per_second": {"r²SCAN+rVV10": [8.0, 8.9, 9.6], "rev-vdW-DF2": [8.5, 9.3, 9.9], "optB88-vdW": [8.2, 9.1, 9.7], "HSE06-D3(BJ)": [7.6, 8.6, 9.3], "ωB97M-V": [6.9, 8.1, 8.9], "spread": [1.6, 1.2, 1.0]}}, "log10_chance_that_a_colliding_molecule_reacts_before_it_leaves": {"r²SCAN+rVV10": [0.0, 0.0, 0.0], "rev-vdW-DF2": [0.0, -0.1, -0.4], "optB88-vdW": [0.0, 0.0, 0.0], "HSE06-D3(BJ)": [0.0, 0.0, 0.0], "ωB97M-V": [0.0, 0.0, 0.0], "spread": [0.0, 0.1, 0.4]}, "log10_rate_per_site_per_second_if_it_were_the_only_reaction": {"r²SCAN+rVV10": [4.2, 4.1, 4.1], "rev-vdW-DF2": [4.1, 4.0, 3.7], "optB88-vdW": [4.2, 4.1, 4.1], "HSE06-D3(BJ)": [4.2, 4.1, 4.1], "ωB97M-V": [4.2, 4.1, 4.0], "spread": [0.1, 0.1, 0.4]}}]}, "notes_on_the_results": {"doubts": ["D3's coefficients for W switch near these structures, by a step of about 0.13 eV for each such atom, so HSE06-D3(BJ)'s values are less sure."]}}, "on_the_layer_with_one_molecule_missing": {"doubts": ["Some of these results are doubtful; see the notes after them."], "the_layer_alone": {"room_above_the_roomiest_site_Å": 5.9, "gap_eV": {"r²SCAN+rVV10": 2.8, "HSE06-D3(BJ)": 3.79}, "band_edges_from_the_vacuum_eV": {"r²SCAN+rVV10": {"highest_filled": -7.84, "lowest_empty": -5.03}, "HSE06-D3(BJ)": {"highest_filled": -8.6, "lowest_empty": -4.81}}, "dipole_e_Å": 0.64}, "binding": {"value": {"quantity": "adsorption energy of the whole precursor, which is negative where it binds", "eV": {"r²SCAN+rVV10": -1.17, "HSE06-D3(BJ)": -1.27, "optB88-vdW": -1.14, "rev-vdW-DF2": -0.92, "ωB97M-V": -1.24}, "agreement": "The slab's 5 methods with dispersion agree on the sign, and span 0.35 eV, or 30% of r²SCAN+rVV10's value."}, "held_by": "bonding of its Hf to the face's O, bonding of its Hf to an inhibitor's O, hydrogen bonding of its Cl to an inhibitor's H and hydrogen bonding of its Cl to the face's H", "shortest_distances_Å": {"its Cl to an inhibitor's H": 2.4, "its Hf to an inhibitor's O": 2.44, "its Hf to the face's O": 2.18}, "height_of_its_Hf_above_the_undisturbed_layer's_highest_heavy_atom_Å": -0.3, "bader_charge_of_the_bound_molecule_e": -0.04, "notes": ["HSE06-D3(BJ)'s values are less sure, since the program warned of the bound precursor and the layer alone (dispersion reference change)."]}, "reactions": [{"sort": "exchange of its Cl with the face's O–H", "equation": "O–H* + HfCl₄ → O–HfCl₃* + HCl", "outcome": "DFT converged a saddle, which in the learned potential leads from the whole precursor to the products. On the way in between the inhibitors, the potential found no hump that lay above both its own top of the reaction and a level 1.1 eV under the gas.", "values": [{"quantity": "energy of the saddle, from the layer and the gas apart", "eV": {"r²SCAN+rVV10": -0.62, "HSE06-D3(BJ)": -0.57, "optB88-vdW": -0.67, "rev-vdW-DF2": -0.39, "ωB97M-V": -0.53}, "agreement": "The slab's 5 methods with dispersion agree on the sign, and span 0.28 eV, or 45% of r²SCAN+rVV10's value."}, {"quantity": "barrier, from the bound precursor to the saddle", "eV": {"r²SCAN+rVV10": 0.55, "HSE06-D3(BJ)": 0.7, "optB88-vdW": 0.48, "rev-vdW-DF2": 0.53, "ωB97M-V": 0.7}, "agreement": "The slab's 5 methods with dispersion span 0.22 eV, or 40% of r²SCAN+rVV10's value."}, {"quantity": "that top less the same reaction's on the clean face, each from its own reactants apart, in its own cell and at its own best site, which needn't be the same one", "eV": {"r²SCAN+rVV10": 0.21, "HSE06-D3(BJ)": 0.29, "optB88-vdW": 0.12, "rev-vdW-DF2": 0.22, "ωB97M-V": 0.18}, "agreement": "The slab's 5 methods with dispersion agree on the sign, and span 0.17 eV, or 81% of r²SCAN+rVV10's value."}, {"quantity": "reaction energy with all the products on the surface, from the layer and the gas apart", "eV": {"r²SCAN+rVV10": -0.98, "HSE06-D3(BJ)": -0.97, "optB88-vdW": -1.04, "rev-vdW-DF2": -0.75, "ωB97M-V": -1.05}, "agreement": "The slab's 5 methods with dispersion agree on the sign, and span 0.30 eV, or 31% of r²SCAN+rVV10's value."}, {"quantity": "reaction energy with its last product in the gas, from the layer and the gas apart", "eV": {"r²SCAN+rVV10": -0.91, "HSE06-D3(BJ)": -0.95, "optB88-vdW": -0.98, "rev-vdW-DF2": -0.75, "ωB97M-V": -0.99}, "agreement": "The slab's 5 methods with dispersion agree on the sign, and span 0.24 eV, or 26% of r²SCAN+rVV10's value."}], "notes": ["HSE06-D3(BJ)'s values are less sure, since the program warned of the reaction's top, the products on the surface, the surface without what leaves and the layer alone (dispersion reference change)."], "states": [{"state": "the reaction's top", "energy_eV": -0.62, "lengths_Å": {"H103–Cl123": 1.44, "Hf122–O77": 2.09, "O54–H103": 1.36, "Hf122–Cl123": 2.67}, "height_of_its_Hf_above_the_undisturbed_layer's_highest_heavy_atom_Å": -2.0, "bonded_neighbours_Å": {"O54": "W25 1.84, Hf122 2.35", "O77": "W41 1.75, Hf122 2.09", "H103": "Cl123 1.44", "Hf122": "O77 2.09, O54 2.35, Cl125 2.34, Cl124 2.35, Cl126 2.35, Cl123 2.67", "Cl123": "H103 1.44, Hf122 2.67"}, "bader_charges_e": {"O54": -1.12, "O77": -1.03, "H103": 0.48, "Hf122": 2.54, "Cl123": -0.49}, "gap_eV": {"r²SCAN+rVV10": 2.13, "HSE06-D3(BJ)": 2.93}, "dipole_e_Å": 0.14}, {"state": "the products on the surface", "energy_eV": -0.98, "lengths_Å": {"H103–Cl123": 1.3, "Hf122–O77": 2.15, "O54–H103": 2.65, "Hf122–Cl123": 2.99}, "height_of_its_Hf_above_the_undisturbed_layer's_highest_heavy_atom_Å": -2.0, "bonded_neighbours_Å": {"O54": "W25 1.81, Hf122 2.08", "O77": "W41 1.74, Hf122 2.15", "H103": "Cl123 1.30", "Hf122": "O54 2.08, O77 2.15, Cl126 2.35, Cl125 2.35, Cl124 2.36, Cl123 2.99", "Cl123": "H103 1.30, Hf122 2.99"}, "bader_charges_e": {"O54": -1.11, "O77": -1.0, "H103": 0.36, "Hf122": 2.56, "Cl123": -0.33}, "gap_eV": {"r²SCAN+rVV10": 2.11, "HSE06-D3(BJ)": 2.92}, "dipole_e_Å": 0.23}, {"state": "the surface without what leaves", "energy_eV": -0.91, "lengths_Å": {"Hf122–O77": 2.14}, "height_of_its_Hf_above_the_undisturbed_layer's_highest_heavy_atom_Å": -2.1, "bonded_neighbours_Å": {"O54": "W25 1.81, Hf122 2.03", "O77": "W41 1.75, Hf122 2.14", "Hf122": "O54 2.03, O77 2.14, Cl126 2.32, Cl124 2.35, Cl125 2.35"}, "bader_charges_e": {"O54": -1.11, "O77": -1.01, "Hf122": 2.55}, "gap_eV": {"r²SCAN+rVV10": 2.45, "HSE06-D3(BJ)": 3.26}, "dipole_e_Å": 0.25}]}, {"sort": "an attack at the inhibitor's own O–H", "equation": "[C₄H₉O₃P]H* + HfCl₄ → [C₄H₉O₃P]HfCl₃* + HCl", "outcome": "DFT converged a saddle, which in the learned potential leads from the whole precursor to the products. On the way in between the inhibitors, the potential found no hump that lay above both its own top of the reaction and a level 1.1 eV under the gas.", "values": [{"quantity": "energy of the saddle, from the layer and the gas apart", "eV": {"r²SCAN+rVV10": -0.82, "HSE06-D3(BJ)": -0.89, "optB88-vdW": -0.83, "rev-vdW-DF2": -0.63, "ωB97M-V": -0.77}, "agreement": "The slab's 5 methods with dispersion agree on the sign, and span 0.26 eV, or 32% of r²SCAN+rVV10's value."}, {"quantity": "barrier, from the bound precursor to the saddle", "eV": {"r²SCAN+rVV10": 0.34, "HSE06-D3(BJ)": 0.38, "optB88-vdW": 0.31, "rev-vdW-DF2": 0.29, "ωB97M-V": 0.47}, "agreement": "The slab's 5 methods with dispersion span 0.18 eV, or 53% of r²SCAN+rVV10's value."}, {"quantity": "reaction energy with all the products on the surface, from the layer and the gas apart", "eV": {"r²SCAN+rVV10": -0.98, "HSE06-D3(BJ)": -1.06, "optB88-vdW": -1.03, "rev-vdW-DF2": -0.79, "ωB97M-V": -1.04}, "agreement": "The slab's 5 methods with dispersion agree on the sign, and span 0.27 eV, or 28% of r²SCAN+rVV10's value."}, {"quantity": "reaction energy with its last product in the gas, from the layer and the gas apart", "eV": {"r²SCAN+rVV10": -0.6, "HSE06-D3(BJ)": -0.71, "optB88-vdW": -0.63, "rev-vdW-DF2": -0.48, "ωB97M-V": -0.66}, "agreement": "The slab's 5 methods with dispersion agree on the sign, and span 0.23 eV, or 38% of r²SCAN+rVV10's value."}], "notes": ["HSE06-D3(BJ)'s values are less sure, since the program warned of the reaction's top, the products on the surface, the surface without what leaves and the layer alone (dispersion reference change)."], "states": [{"state": "the reaction's top", "energy_eV": -0.82, "lengths_Å": {"H121–Cl123": 1.45, "Hf122–O111": 2.21, "O111–H121": 1.34, "Hf122–Cl123": 2.69}, "height_of_its_Hf_above_the_undisturbed_layer's_highest_heavy_atom_Å": -0.4, "bonded_neighbours_Å": {"O111": "P108 1.56, Hf122 2.21", "H121": "Cl123 1.45", "Hf122": "O55 2.16, O111 2.21, Cl125 2.33, Cl126 2.34, Cl124 2.36, Cl123 2.69", "Cl123": "H121 1.45, Hf122 2.69"}, "bader_charges_e": {"O111": -1.49, "H121": 0.51, "Hf122": 2.55, "Cl123": -0.52}, "gap_eV": {"r²SCAN+rVV10": 2.32, "HSE06-D3(BJ)": 3.12}, "dipole_e_Å": -0.07}, {"state": "the products on the surface", "energy_eV": -0.98, "lengths_Å": {"H121–Cl123": 1.3, "Hf122–O111": 2.06, "O111–H121": 2.58, "Hf122–Cl123": 2.89}, "height_of_its_Hf_above_the_undisturbed_layer's_highest_heavy_atom_Å": -0.4, "bonded_neighbours_Å": {"O111": "P108 1.54, Hf122 2.06", "H121": "Cl123 1.30", "Hf122": "O111 2.06, O55 2.20, Cl126 2.34, Cl124 2.34, Cl125 2.37, Cl123 2.89", "Cl123": "H121 1.30, Hf122 2.89"}, "bader_charges_e": {"O111": -1.51, "H121": 0.35, "Hf122": 2.56, "Cl123": -0.31}, "gap_eV": {"r²SCAN+rVV10": 2.09, "HSE06-D3(BJ)": 2.9}, "dipole_e_Å": -0.11}, {"state": "the surface without what leaves", "energy_eV": -0.6, "lengths_Å": {"Hf122–O111": 2.0}, "height_of_its_Hf_above_the_undisturbed_layer's_highest_heavy_atom_Å": -0.4, "bonded_neighbours_Å": {"O111": "P108 1.56, Hf122 2.00", "Hf122": "O111 2.00, O55 2.17, Cl125 2.33, Cl126 2.34, Cl124 2.37"}, "bader_charges_e": {"O111": -1.48, "Hf122": 2.56}, "gap_eV": {"r²SCAN+rVV10": 2.37, "HSE06-D3(BJ)": 3.18}, "dipole_e_Å": 0.0}], "positions_Å": {"the reaction's top": "O55 11.57 0.90 17.29; P108 11.22 4.65 17.58; O111 11.98 3.50 18.33; H121 13.24 3.07 18.39; Hf122 11.51 1.59 19.33; Cl123 14.12 2.00 18.81; Cl124 9.17 1.69 18.99; Cl125 11.95 -0.60 19.99; Cl126 11.59 2.69 21.39"}}], "rates": {"celsius": [150, 250, 350], "gas_pressure_Pa": 10, "log10_collisions_with_a_site_per_second": [4.2, 4.1, 4.1], "the_whole_molecule": {"vibrations": "estimated", "entropy_of_adsorption_J_per_mol_K_at_250_C_and_1_bar": -179, "desorption": {"log10_prefactor_per_second_at_250_C": 17.3, "arrhenius_activation_energy_eV_at_250_C": {"r²SCAN+rVV10": 1.15, "rev-vdW-DF2": 0.91, "optB88-vdW": 1.13, "HSE06-D3(BJ)": 1.25, "ωB97M-V": 1.22}, "log10_rate_constant_per_second": {"r²SCAN+rVV10": [3.5, 6.1, 7.9], "rev-vdW-DF2": [6.4, 8.5, 9.9], "optB88-vdW": [3.8, 6.4, 8.1], "HSE06-D3(BJ)": [2.3, 5.2, 7.1], "ωB97M-V": [2.7, 5.5, 7.4], "spread": [4.1, 3.3, 2.8]}}, "log10_share_of_sites_taken_if_it_did_not_react": {"r²SCAN+rVV10": [-0.1, -2.0, -3.8], "rev-vdW-DF2": [-2.3, -4.4, -5.8], "optB88-vdW": [-0.2, -2.3, -4.0], "HSE06-D3(BJ)": [0.0, -1.1, -3.0], "ωB97M-V": [0.0, -1.4, -3.3], "spread": [2.3, 3.3, 2.8]}}, "reactions": [{"equation": "O–H* + HfCl₄ → O–HfCl₃* + HCl", "vibrations": "calculated and from the clean face and estimated", "over_its_transition_state_from_the_bound_molecule": {"log10_prefactor_per_second_at_250_C": 13.1, "log10_rate_constant_per_second": {"r²SCAN+rVV10": [6.7, 7.9, 8.7], "rev-vdW-DF2": [6.9, 8.1, 8.9], "optB88-vdW": [7.6, 8.6, 9.3], "HSE06-D3(BJ)": [4.9, 6.5, 7.6], "ωB97M-V": [4.8, 6.4, 7.5], "spread": [2.8, 2.2, 1.8]}}, "log10_rate_per_site_per_second_if_it_were_the_only_reaction": {"r²SCAN+rVV10": [4.2, 4.1, 4.0], "rev-vdW-DF2": [4.0, 3.5, 3.0], "optB88-vdW": [4.2, 4.1, 4.0], "HSE06-D3(BJ)": [4.1, 4.1, 3.9], "ωB97M-V": [4.1, 4.1, 3.8], "spread": [0.2, 0.6, 1.0]}}, {"equation": "[C₄H₉O₃P]H* + HfCl₄ → [C₄H₉O₃P]HfCl₃* + HCl, where the inhibitor's group is in square brackets", "vibrations": "calculated and estimated", "over_its_transition_state_from_the_bound_molecule": {"log10_prefactor_per_second_at_250_C": 13.1, "arrhenius_activation_energy_eV_at_250_C": {"r²SCAN+rVV10": 0.31, "rev-vdW-DF2": 0.26, "optB88-vdW": 0.28, "HSE06-D3(BJ)": 0.34, "ωB97M-V": 0.43}, "log10_rate_constant_per_second": {"r²SCAN+rVV10": [9.5, 10.2, 10.6], "rev-vdW-DF2": [10.1, 10.7, 11.1], "optB88-vdW": [9.8, 10.5, 10.9], "HSE06-D3(BJ)": [9.1, 9.8, 10.4], "ωB97M-V": [8.0, 8.9, 9.6], "spread": [2.1, 1.8, 1.5]}}, "log10_reverse_rate_constant_per_second": {"r²SCAN+rVV10": [11.8, 12.0, 12.2], "rev-vdW-DF2": [11.8, 12.0, 12.2], "optB88-vdW": [11.4, 11.7, 11.9], "HSE06-D3(BJ)": [11.7, 11.9, 12.1], "ωB97M-V": [10.4, 10.9, 11.2], "spread": [1.4, 1.1, 1.0]}, "desorption_of_its_by_product": {"log10_prefactor_per_second_at_250_C": 15.9, "arrhenius_activation_energy_eV_at_250_C": {"r²SCAN+rVV10": 0.32, "optB88-vdW": 0.33, "ωB97M-V": 0.31}, "log10_rate_constant_per_second": {"r²SCAN+rVV10": [12.1, 12.8, "at once"], "rev-vdW-DF2": [12.9, "at once", "at once"], "optB88-vdW": [12.0, 12.7, "at once"], "HSE06-D3(BJ)": [12.5, "at once", "at once"], "ωB97M-V": [12.1, 12.9, "at once"], "spread": [0.9, null, null]}}, "log10_chance_that_a_colliding_molecule_reacts_before_it_leaves": {"r²SCAN+rVV10": [0.0, 0.0, 0.0], "rev-vdW-DF2": [0.0, 0.0, 0.0], "optB88-vdW": [0.0, 0.0, 0.0], "HSE06-D3(BJ)": [0.0, 0.0, 0.0], "ωB97M-V": [0.0, 0.0, 0.0], "spread": [0.0, 0.0, 0.0]}, "log10_rate_per_site_per_second_if_it_were_the_only_reaction": {"r²SCAN+rVV10": [4.2, 4.1, 4.1], "rev-vdW-DF2": [4.2, 4.1, 4.0], "optB88-vdW": [4.2, 4.1, 4.1], "HSE06-D3(BJ)": [4.2, 4.1, 4.1], "ωB97M-V": [4.2, 4.1, 4.1], "spread": [0.0, 0.0, 0.1]}}]}, "notes_on_the_results": {"doubts": ["D3's coefficients for W switch near these structures, by a step of about 0.13 eV for each such atom, so HSE06-D3(BJ)'s values are less sure."]}}, "run_times": ["annealing of the layer with the learned potential PET-MAD and D3(BJ), 2 runs (121 to 137 atoms): 462 to 463 s each on 16 vCPUs (AMD EPYC).", "search for the precursor's poses on the layer with the learned potential PET-MAD and D3(BJ), 2 runs (126 to 142 atoms): 743 to 865 s each on 16 vCPUs (AMD EPYC, Intel Xeon).", "search for the precursor's reaction in the layer with the learned potential PET-MAD and D3(BJ), 4 runs (126 to 142 atoms): 1,899 to 2,655 s each on 16 vCPUs (AMD EPYC, Intel Xeon).", "r²SCAN+rVV10 relaxation of a molecule in the DFT code, with the learned potential PET-MAD choosing the steps, 2 runs (2 to 5 atoms): 15 to 19 s each on 8 vCPUs (AMD EPYC).", "r²SCAN+rVV10 single point of a molecule in the DFT code, with a search for lower electronic states, 2 runs (2 to 5 atoms): 16 to 35 s each on 8 vCPUs (AMD EPYC).", "r²SCAN+rVV10 relaxation, with the learned potential PET-MAD choosing the steps, 17 runs (121 to 142 atoms): 26 to 606 s each on 16 vCPUs (AMD EPYC, Intel Xeon).", "anneals by molecular dynamics, and relaxations with a learned potential, and not DFT, 6 runs (126 to 142 atoms): 152 to 209 s each on one shared H100.", "r²SCAN+rVV10 single point, with a search for lower electronic states, 16 runs (121 to 142 atoms): 105 to 495 s each on 16 vCPUs (AMD EPYC, Intel Xeon).", "r²SCAN+rVV10 search for a saddle in the DFT code, with the learned potential PET-MAD choosing the steps, 5 runs (126 to 142 atoms): 135 to 848 s each on 16 vCPUs (AMD EPYC, Intel Xeon).", "rev-vdW-DF2 single point, with a search for lower electronic states, 2 runs (121 to 137 atoms): 46 to 58 s each on 16 vCPUs (AMD EPYC).", "optB88-vdW single point, with a search for lower electronic states, 2 runs (121 to 137 atoms): 49 to 122 s each on 16 vCPUs (AMD EPYC).", "HSE06-D3(BJ) single point, with a search for lower electronic states, 2 runs (121 to 137 atoms): 472 to 1,662 s each on 16 vCPUs (AMD EPYC, Intel Xeon).", "ωB97M-V single point, with a search for lower electronic states, 2 runs (121 to 137 atoms): 1,528 to 1,552 s each on 16 vCPUs (AMD EPYC).", "rev-vdW-DF2 single point of a molecule in the DFT code, with a search for lower electronic states, 2 runs (2 to 5 atoms): 15 to 25 s each on 8 vCPUs (AMD EPYC).", "optB88-vdW single point of a molecule in the DFT code, with a search for lower electronic states, 2 runs (2 to 5 atoms): 11 to 25 s each on 8 vCPUs (AMD EPYC).", "HSE06-D3(BJ) single point of a molecule in the DFT code, with a search for lower electronic states, 2 runs (2 to 5 atoms): 14 to 31 s each on 8 vCPUs (AMD EPYC).", "ωB97M-V single point of a molecule in the DFT code, with a search for lower electronic states, 2 runs (2 to 5 atoms): 35 to 54 s each on 8 vCPUs (AMD EPYC).", "rev-vdW-DF2 single points on 7 structures in the DFT code, with a search for lower electronic states, 2 runs (126 to 142 atoms): 545 to 1,495 s each on 16 vCPUs (Intel Xeon).", "optB88-vdW single points on 7 structures in the DFT code, with a search for lower electronic states, 2 runs (126 to 142 atoms): 552 to 1,256 s each on 16 vCPUs (AMD EPYC, Intel Xeon).", "HSE06-D3(BJ) single points on 7 structures in the DFT code, with a search for lower electronic states, 2 runs (126 to 142 atoms): 7,615 to 9,797 s each on 16 vCPUs (Intel Xeon).", "ωB97M-V single points on 7 structures in the DFT code, with a search for lower electronic states, 2 runs (126 to 142 atoms): 11,216 to 38,828 s each on 16 vCPUs (AMD EPYC, Intel Xeon).", "r²SCAN+rVV10 force constants by finite differences in the DFT code, 8 runs (121 to 142 atoms): 300 to 2,402 s each on 16 vCPUs (AMD EPYC, Intel Xeon).", "r²SCAN+rVV10 force constants by finite differences in the DFT code (5 atoms): 127 s on 8 vCPUs (AMD EPYC)."]}